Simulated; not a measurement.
{"formula": "Sr2ZnSbP", "space_group": "Cmc2_1", "property": "Seebeck coefficient against doping and temperature", "of": {"carriers": "electrons"}, "method": {"name": "Boltzmann equation at a constant relaxation time, on HSE06's bands with spin–orbit coupling, as our own script fitted them to its levels and r²SCAN's", "program": "The DFT code and BoltzTraP2 26.3.1", "known_error": "In our tests on 16 doped crystals with gaps under 1 eV in r²SCAN, it missed 66 measured coefficients by 20 μV/K in the median, and nine in ten by under 70. Our checks add no k-points between the lines that a note describes, so a value can occasionally be off by several times what they show, above all where many bands cross near an edge, as in a supercell."}, "notes": ["Each mass is that of one parabolic band with as many electrons and the same conductivity or Seebeck coefficient. Those are of the electrons alone, and count the undoped crystal's own among them.", "While one sign of carrier conducts, the coefficient depends on how the relaxation time changes with energy, and not on its length. The second set of values has scattering in proportion to the density of states, which in doped crystals missed measurements by more, nearly always falling short, and sometimes had the wrong sign.", "The highest power factor is sought among the dopings of 10¹⁷ to 10²¹ per cm³ that give the coefficient the carriers' own sign, and leave the Fermi level within 0.5 eV of the gap.", "Doping only moves the Fermi level in the static crystal's bands, which is crude at 10²¹ per cm³. Phonon drag and polarons are left out, and whether the crystal can be so doped or so heated isn't calculated."], "caution": "Some of these results are doubtful; see the notes after them.", "structure": {"cell": {"a": 4.351, "b": 18.385, "c": 7.192}, "sites": [["Sr", "4a", 0, 0.0115, 0], ["Sr", "4a", 0, 0.1925, 0.2413], ["Zn", "4a", 0, 0.3741, 0.0696], ["Sb", "4a", 0, 0.1657, 0.7455], ["P", "4a", 0, 0.4282, 0.7765]], "relaxed_in": "r²SCAN+rVV10", "starting_structure": "a calculated one, made by putting other elements into a structure from the Materials Project or the Crystallography Open Database and relaxing it with the learned potential PET-OMat"}, "values": {"net_doping_per_cm3": [1e+18, 1e+19, 1e+20, 1e+21], "seebeck_coefficient_microvolt_per_K": {"300 K": [-490, -294, -112, -15], "600 K": [-542, -362, -168, -34], "900 K": [-59, -376, -204, -54]}, "seebeck_coefficient_with_scattering_by_density_of_states_microvolt_per_K": {"300 K": [-450, -260, -103, -3], "600 K": [-468, -344, -157, -8], "900 K": [221, -309, -189, -16]}, "seebeck_coefficient_by_axis_microvolt_per_K": {"a": {"300 K": [-495, -299, -114, -16], "600 K": [-534, -366, -170, -38], "900 K": [73, -365, -206, -61]}, "b": {"300 K": [-432, -236, -61, -28], "600 K": [-445, -305, -117, -74], "900 K": [317, -257, -161, -134]}, "c": {"300 K": [-493, -297, -113, -14], "600 K": [-557, -364, -169, -29], "900 K": [-366, -394, -204, -45]}}, "conductivity_over_relaxation_time_1e18_per_ohm_m_s": {"300 K": [0.048, 0.48, 4.5, 34], "600 K": [0.046, 0.45, 4.4, 34], "900 K": [0.13, 0.44, 4.2, 34]}, "conductivity_over_relaxation_time_by_axis_1e18_per_ohm_m_s": {"a": {"300 K": [0.06, 0.6, 6.0, 46], "600 K": [0.06, 0.59, 5.8, 47], "900 K": [0.22, 0.6, 5.6, 47]}, "b": {"300 K": [0.0097, 0.09, 0.52, 1.7], "600 K": [0.006, 0.055, 0.41, 1.9], "900 K": [0.033, 0.046, 0.34, 2.3]}, "c": {"300 K": [0.074, 0.73, 7.1, 54], "600 K": [0.071, 0.71, 6.9, 53], "900 K": [0.13, 0.69, 6.7, 52]}}, "undoped_seebeck_coefficient_microvolt_per_K": {"300 K": 462, "600 K": 229, "900 K": 150}, "undoped_seebeck_coefficient_with_scattering_by_density_of_states_microvolt_per_K": {"300 K": 969, "600 K": 485, "900 K": 315}, "undoped_seebeck_coefficient_by_axis_microvolt_per_K": {"a": {"300 K": 703, "600 K": 364, "900 K": 254}, "b": {"300 K": 791, "600 K": 510, "900 K": 398}, "c": {"300 K": -331, "600 K": -244, "900 K": -212}}, "undoped_conductivity_over_relaxation_time_1e18_per_ohm_m_s": {"300 K": 1e-05, "600 K": 0.011, "900 K": 0.14}, "undoped_conductivity_over_relaxation_time_by_axis_1e18_per_ohm_m_s": {"a": {"300 K": 1.9e-05, "600 K": 0.021, "900 K": 0.26}, "b": {"300 K": 3.7e-06, "600 K": 0.0038, "900 K": 0.046}, "c": {"300 K": 7.3e-06, "600 K": 0.0083, "900 K": 0.11}}, "undoped_carriers_of_each_sign_per_cm3": {"300 K": 60000000000000.0, "600 K": 7.3e+16, "900 K": 1e+18}, "fermi_level_above_the_conduction_band_bottom_eV": {"300 K": [-0.08, -0.02, 0.07, 0.48], "600 K": [-0.22, -0.09, 0.05, 0.47], "900 K": [-0.33, -0.19, 0.02, 0.46]}, "conductivity_mass_in_electron_masses": {"300 K": [0.59, 0.59, 0.62, 0.83], "600 K": [0.62, 0.63, 0.64, 0.83], "900 K": [0.65, 0.65, 0.67, 0.83]}, "seebeck_mass_in_electron_masses": {"300 K": [0.97, 0.97, 0.89, 0.5], "600 K": [0.84, 0.84, 0.78, 0.57], "900 K": [0.75, 0.75, 0.71, 0.61]}, "highest_power_factor_over_relaxation_time_1e10_W_per_m_K2_s": {"300 K": 6.2, "600 K": 12, "900 K": 18}, "doping_at_that_power_factor_per_cm3": {"300 K": 5e+19, "600 K": 1e+20, "900 K": 2e+20}, "seebeck_coefficient_at_that_power_factor_microvolt_per_K": {"300 K": -158, "600 K": -168, "900 K": -169}, "gap_of_these_bands_eV": 0.62}, "ground_state": {"method": "r²SCAN+rVV10", "program": "dft", "energy_above_hull_meV_per_atom": 0, "magnetic_order": "none"}, "notes_on_the_results": {"notes": ["The bands are r²SCAN's, corrected by a fit to HSE06's own levels at 42 k-points. Near the edges the fit misses a point that is left out of it by about 2 meV, on average.", "The bands have a gap of 0.62 eV, against a gap of 0.36 eV in r²SCAN with spin–orbit coupling.", "Within 0.3 eV of their bottom, the conduction bands have minima at a point near k = (0.49, 0.01, 0) (2 valleys). Here k is in the reciprocal axes of the conventional cell. Valleys with a barrier of under 15 meV between them count as one. Where two bands cross, the interpolation can make the crossing look like a valley.", "The sums count the calculated bands' states within 1.2 eV of the band edges, with BoltzTraP2's limit on the Fermi function's argument (fd._FD_XMAX) set to 60. For the second set, our script finds the mean squared velocity at each energy in bins of 0.005 meV, on up to eight randomly shifted k-meshes.", "BoltzTraP2 interpolated the bands from 388 k-points that symmetry leaves distinct, and misses further points near the edges by about 2 meV. The crystal's lattice planes lie up to 9.2 Å apart, so each k-point near a band edge was put on a line of 16 across the zone, at right angles to those planes. As a check, the sums were repeated with lines of half as many, and with a Fourier series that is smoother from one line to the next, each time with other random shifts. That changes the given tables of Seebeck coefficients and conductivities by 3% or less, with a coefficient's size taken as at least 86 μV/K and at most 500.", "The undoped crystal's own electrons and holes change the coefficient by 10 μV/K or more up to 10¹⁸ per cm³ at 600 K and up to 10¹⁹ at 900 K, and the second set's often at heavier doping and lower temperature too. Those values hang on the gap, and on giving electrons and holes the same relaxation time.", "The undoped values hang on the gap, and the coefficient above all on the assumption that electrons and holes have the same relaxation time. At 300 and 600 K they hold only for a perfect crystal, since a real one's defects can outnumber so few carriers.", "The values without an axis are for grains of all orientations side by side. It can conduct under 5% as well along b as it does at best, so the coefficient there is of little use, and a few carriers of the other sign can set it.", "The remaining notes are on the crystal's structure and ground state.", "In r²SCAN+rVV10, a gap as narrow as this crystal's is often half the real one, or less."]}, "run_times": {"this_property": ["r²SCAN single point, 2 runs (10 atoms): 10 s (36 k-points) and 19 s (160 k-points) on 4 vCPUs (AMD EPYC).", "r²SCAN single point with band energies (10 atoms, 120 k-points, bands at 84 k-points): 14 s on 16 vCPUs (AMD EPYC).", "r²SCAN single point with band energies, 3 runs (10 atoms, 120 k-points): from 16 s (bands at 8 k-points) to 18 s (bands at 11 k-points) on 4 vCPUs (AMD EPYC), summing to 50 s.", "r²SCAN+SOC single point with band energies, 6 runs (10 atoms, 60 k-points): from 18 s (bands at 12 k-points) to 48 s (bands at 90 k-points) on 16 vCPUs (AMD EPYC), summing to 2.7 min.", "Gaussian-process model of a hybrid's correction to the bands, 3 runs: 1 s each on 4 vCPUs (AMD EPYC), summing to 3 s.", "HSE06+SOC single point with band energies, 3 runs (10 atoms, 36 k-points, light settings): from 3.1 min to 3.5 min (both of those: bands at 9 k-points) on 16 vCPUs (AMD EPYC), summing to 10 min.", "r²SCAN+SOC single point with band energies, 2 runs (10 atoms, 60 k-points, bands at 108 k-points): 2.0 min each on 16 vCPUs (Intel Xeon).", "BoltzTraP2, band interpolation and Boltzmann transport, 3 runs (10 atoms, 12 bands): from 24 s (388 irreducible k-points) to 51 s (331 irreducible k-points) on 4 vCPUs (AMD EPYC), summing to 1.8 min.", "BoltzTraP2, band interpolation and search for valleys (10 atoms, 12 bands, 178 irreducible k-points): 8 s on 4 vCPUs (AMD EPYC).", "Together these used 4.8 vCPU-hours."]}}